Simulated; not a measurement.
{"formula": "Hf(SeO3)2", "space_group": "R3", "property": "effective masses", "method": {"name": "r²SCAN+rVV10 without spin–orbit coupling or phonons, as the bare bands' conductivity masses, averaged over each edge's carriers at 300 K", "program": "The DFT code and BoltzTraP2 26.3.1", "known_error": "In our tests against HSE06 with spin–orbit coupling, r²SCAN's mean masses were 8% off for the electrons of 12 semiconductors and 13% off for the holes of nine, which were mostly too light."}, "notes": ["A carrier's mass is the harmonic mean over directions.", "The distance to the next band is the least at one k-point, among the states within 0.1 eV of the edge.", "Coordinates of k are in the reciprocal axes of the conventional cell.", "The remaining notes are on the crystal's structure and ground state.", "The gap in r²SCAN+rVV10 is typically 20 to 30% too narrow, by our tests."], "values": {"electron_mass_mₑ": 1.5, "electron_masses_by_direction_mₑ": {"in the ab plane": 1.3, "along c": 1.9}, "electron_density_of_states_mass_mₑ": 5.5, "effective_density_of_conduction_states_at_300_K_per_cm3": 3.2e+20, "conduction_bottom_at": "near k = (0.56, −0.29, 0.08)", "distance_to_the_next_conduction_band_eV": 0.31, "hole_mass_mₑ": 1.5, "hole_masses_by_direction_mₑ": {"in the ab plane": 1.9, "along c": 1.0}, "hole_density_of_states_mass_mₑ": 1.5, "effective_density_of_valence_states_at_300_K_per_cm3": 4.5e+19, "valence_top_at": "zone-boundary point k = (0, 0, 1.5)", "distance_to_the_next_valence_band_eV": 0.88}, "structure": {"cell": {"a": 5.049, "c": 18.579}, "sites": [["Hf", "3a", 0, 0, 0], ["Se", "3a", 0, 0, 0.2266], ["Se", "3a", 0, 0, 0.4408], ["O", "9b", 0.048, 0.6998, 0.9327], ["O", "9b", 0.0491, 0.3477, 0.0679]], "relaxed_in": "r²SCAN+rVV10", "starting_structure": "a calculated one from the Alexandria database"}, "ground_state": {"method": "r²SCAN+rVV10", "program": "dft", "energy_above_hull_meV_per_atom": 45, "magnetic_order": "none"}, "notes_on_the_results": {"notes": ["The remaining notes are on the crystal's structure and ground state.", "The crystal lies 45 meV per atom above another structure of this formula, one built by analogy with a form of TiSe₂O₆, in space group P2_1/c."]}, "run_times": {"this_property": ["r²SCAN+rVV10 single point with band energies, 2 runs (9 atoms, 81 k-points): 7 s (bands at 1 k-point) and 16 s (bands at 78 k-points) on 4 vCPUs (AMD EPYC).", "r²SCAN+rVV10 single point with band energies, 4 runs (9 atoms, 81 k-points): from 12 s (bands at 268 k-points) to 15 s (bands at 320 k-points) on 16 vCPUs (AMD EPYC), summing to 53 s.", "BoltzTraP2, band interpolation and Boltzmann transport (9 atoms, 3 bands, 590 irreducible k-points): 10 s on 4 vCPUs (AMD EPYC).", "Together these used 16 vCPU-minutes."]}}